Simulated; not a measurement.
{"formula": "ZrTi2Rh", "space_group": "Immm", "property": "optical response and colour of a metal", "method": {"name": "r²SCAN", "program": "dft", "known_error": "In our tests on 21 metals, its reflectance near 633 nm missed the measured one by 4 percentage points in the median, but by 19 to 28 in copper, TiN and AuAl₂, and in an earlier test by 38 in VN."}, "notes": ["The spectrum is that of independent particles, without local fields or spin–orbit coupling. The free electrons' damping isn't calculated, but taken as 0.1 eV. The transitions between bands are smeared by 0.1 eV, and their lifetimes, which would smooth peaks and dips, are left out.", "A reflectance is a flat surface's at normal incidence, and the colour is that of its mirror reflection in daylight. They and ε are means over polarisations. The film is free-standing and has that mean ε, and the sunlight is AM1.5G. The sphere is far smaller than the wavelength, and a value for a range is a mean over photon energy.", "These are the figures of the magnetic order that is given, and can change much with that order. The plasma energy and colour can be far off if the moments are false.", "The lowest plasmon is taken as the first energy at which ε₁ rises through zero with an ε₂ under 2, or under 5 if that zero is sharp. The strongest peak of energy loss can lie far higher. Over 8 eV ε₁ often grazes zero, so the plasmon can be many eV wide, and another zero could have counted. Its energy hasn't been tested against measurement.", "The remaining notes are on the crystal's structure and ground state.", "r²SCAN can give a metal moments that are too large, or that the real one lacks, and can choose the wrong order."], "caution": "The crystal's structure or ground state is in some doubt; see the notes after the results.", "structure": {"cell": {"a": 3.265, "b": 4.453, "c": 9.527}, "sites": [["Zr", "2a", 0, 0, 0], ["Ti", "4j", 0.5, 0, 0.2664], ["Rh", "2c", 0.5, 0.5, 0]], "relaxed_in": "r²SCAN", "starting_structure": "a calculated one from the Alexandria database"}, "values": {"unscreened_plasma_energy_of_free_electrons_eV": 3.76, "least_unscreened_plasma_energy_over_polarisations_eV": 2.59, "polarisation_of_plasmon_and_onset": "along a", "lowest_plasmon_eV": 9.75, "interband_onset_eV": null, "reflectance_percent": {"450 nm": 52, "550 nm": 60, "633 nm": 62, "650 nm": 63}, "permittivity_at_633_nm": {"ε1": -5.8, "ε2": 26}, "interband_ε2": {"0.5 eV": 61, "0.75 eV": 49, "1 eV": 47, "1.25 eV": 41, "1.5 eV": 34, "2 eV": 25, "3 eV": 13, "5 eV": 12}, "plasmonic_quality_−ε1/ε2_at_633_nm": 0.22, "colour_CIELAB": {"L*": 81, "a*": 0, "b*": 7, "C*": 7}, "sunlight_absorbed_by_an_opaque_piece_percent": 39, "daylight_through_a_10_nm_film_percent": 21, "width_of_hyperbolic_range_eV": 0.0, "absorption_of_a_small_sphere_in_water_um2_per_um3": {"400 to 700 nm": 15, "700 to 1350 nm": 3.8}, "mean_interband_ε2_from_800_to_2500_nm": 46}, "ground_state": {"method": "r²SCAN", "program": "dft", "energy_above_hull_meV_per_atom": 83, "magnetic_order": "antiferromagnetic", "kind_of_order_is_decided_in_this_method": false}, "notes_on_the_results": {"notes": ["The free electrons' plasma energy is 3.76 eV (4.7 along a, 3.7 along b and 2.6 along c). The plasmon is given for light polarised along a, where the crystal conducts best. That polarisation's ε₁ first rises through zero at 3.00 eV, but with an ε₂ of 11 that is too damped to count as a plasmon. The lowest zero that is sharp, or has little loss, is the plasmon at 9.75 eV.", "Up to 8 eV, the mean ε₂ of the transitions between bands has a local peak of 16 at 3.8 eV. For light polarised along a, the ε₂ of the transitions between bands is already over 1 at 0.3 eV, the lowest energy that is looked at, so no onset is given. A clear window, in which it stays under 1 just above the plasmon, is looked for only where the plasmon lies under 5 eV.", "At 633 nm, depending on the polarisation, it reflects 63% along a, 66% along b and 58% along c, a contrast of 7 points by the unrounded values.", "The absorption of a small sphere of it in water has no strong, clear peak between 0.5 and 5 eV, but rises to 44 μm² per μm³ by 5 eV. The sphere's plasmon needs ε₁ near −3.5 and a small ε₂.", "From 0.56 eV to 1.96 eV, ε₁ is negative for one polarisation and positive for another, and that is the widest of several such stretches. But to count as hyperbolic it has to be larger in size than ε₂ in both, and no such range is 0.05 eV wide. Within that stretch it comes nearest at 1.16 eV, where ε is −11 + 46i along a, 5.1 + 49i along b and 7.9 + 34i along c.", "The remaining notes are on the crystal's structure and ground state.", "The magnetic order is undecided, since the lowest states are too close to rank with confidence."]}, "run_times": {"this_property": ["r²SCAN single point with independent-particle optics (8 atoms, 1,600 k-points, 138 bands, k·p interpolation between the k-points, spin-polarised): 2.5 min on 16 vCPUs (AMD EPYC)."]}}